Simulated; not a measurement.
{"formula": "NaReCl6", "space_group": "C2/m", "property": "refractive index and optical absorption", "method": {"name": "r²SCAN+rVV10 by independent particles, moved to HSE06's gap, without excitons, local fields, phonons or spin–orbit coupling", "program": "dft", "known_error": "We have no test on magnets, and in our tests on 54 other crystals with direct gaps over 1.2 eV, it missed the refractive index measured below the gap by 3% on average."}, "notes": ["Spin–orbit coupling, which is left out, may change the gap and this spectrum.", "The onsets share the error of HSE06's gap. In our one test on a magnet of a 4d or 5d metal HSE06's gap was about 2 eV wider than the measured one, and in 44 magnetic insulators of 3d metals it missed by 0.7 eV on average.", "The remaining notes are on the crystal's structure and ground state.", "Without a U, the gap in r²SCAN+rVV10 of a compound with moments on an open d shell can be several times too narrow.", "The magnetic orders were compared without spin–orbit coupling, which is strong on Re, and can change which is lowest.", "r²SCAN+rVV10 can choose the wrong magnetic order, or give one to a crystal that really has none."], "caution": "Some of these results are doubtful; see the notes after them.", "values": {"refractive_index_at_long_wavelengths": 2.59, "electronic_permittivity": 6.71, "refractive_index_at_589_nm": 2.04, "refractive_index_at_589_nm_by_polarisation": {"at 17° from c": 1.67, "at 41° from b": 2.0, "at 37° from a": 2.39}, "birefringence_at_long_wavelengths": 0.936, "birefringence_at_589_nm": 0.722, "abbe_number": null, "onset_of_direct_absorption_at_1_per_μm_eV": 1.09, "onset_above_band_gap_eV": 0.01, "onset_of_direct_absorption_at_10_per_μm_eV": 1.1, "direct_absorption_at_589_nm_per_μm": 1.8, "efficiency_of_an_ideal_solar_cell_0.5_μm_thick_by_direct_absorption_percent": 25.6}, "structure": {"cell": {"a": 6.546, "b": 10.33, "c": 6.16, "beta": 106.88}, "sites": [["Na", "2a", 0, 0, 0], ["Re", "2d", 0, 0.5, 0.5], ["Cl", "4i", 0.2645, 0, 0.7122], ["Cl", "8j", 0.1989, 0.3391, 0.7326]], "relaxed_in": "r²SCAN+rVV10", "starting_structure": "a calculated one from the Alexandria database"}, "ground_state": {"method": "r²SCAN+rVV10", "program": "dft", "energy_above_hull_meV_per_atom": 34, "magnetic_order": "antiferromagnetic", "kind_of_order_is_decided_in_this_method": false}, "notes_on_the_results": {"notes": ["Every transition is moved up by 0.91 eV, which makes the least direct gap 1.09 eV, as in HSE06. That is also its band gap, to within 0.02 eV.", "The transition across r²SCAN+rVV10's least direct gap is weak: its Kane energy 2|p|²/m is 0.04 eV, as a mean over polarisations. No transition at that point up to 3.0 eV higher has a mean Kane energy of 1 eV. But absorption is strong just above that gap, so the transition across the least direct gap doesn't describe the edge.", "The polarisations' onsets lie close together: their spread, from where one reaches 1 per μm to where all do, is 0.05 eV.", "Up to 8 eV, the mean ε₂, smoothed by 0.1 eV, has peaks of 11 at 1.2 eV, 4.2 at 4.2 eV and 3.1 at 6.6 eV.", "Light of 589 nm lies above the direct gap, so the index there is the real part of a complex one, which we haven't tested and which can change fast with the wavelength. The mean index rises by 0.3300 from 656 to 486 nm, for an Abbe number of 3.2, which doesn't count, since the crystal absorbs at or near those wavelengths.", "Sunlight (AM1.5G) offers 44.6 mA/cm² above the band gap of 1.08 eV, of which a film 500 nm thick on a mirror, with no reflection at its front, absorbs 35.6. With only the radiative loss of a perfect absorber with that gap, a film's efficiency would be 25.6%. That is as uncertain as the absorption near the edge.", "The shift exceeds the gap that it corrects, so the strength of the absorption near the edge is uncertain. Where that absorption is strong, the index is uncertain too, even at long wavelengths. In a magnet one shift for all transitions is crude, and those within an ion's own shell, which colour many such crystals, are missing. Its magnetic order, with its orbitals, has less symmetry than the given structure, and so adds to any difference between polarisations. Domains, or warmth, would average that part out. Local fields would lower the index and the absorption most for light polarised perpendicular to its layers. In our tests on four layered semiconductors, that index less the one within the layers was 0.2 to 0.6 too high, so a large birefringence may be half the real one, and a small one many times too small or of the wrong sign. If p, d or f levels of Re form a band edge, spin–orbit coupling mixes them, which can brighten a weak or forbidden transition, though not one that parity forbids.", "The remaining notes are on the crystal's structure and ground state.", "The magnetic order is undecided, since the lowest states are too close to rank with confidence.", "In its magnetic order, a distortion strains the crystal by up to 1.1% and shifts atoms by up to 0.03 Å, which is averaged out in the structure that is given."]}, "run_times": {"this_property": ["HSE06 single point with band energies (16 atoms, 24 k-points, bands at 8 k-points, spin-polarised): 2.0 min on 16 vCPUs (Intel Xeon).", "r²SCAN+rVV10 single point with independent-particle optics (16 atoms, 256 k-points, 149 bands, k·p interpolation between the k-points, spin-polarised): 2.0 min on 16 vCPUs (Intel Xeon).", "r²SCAN+rVV10 single point with independent-particle optics (16 atoms, 256 k-points, 1 k-point for the optics, 31 empty bands, spin-polarised): 72 s on 16 vCPUs (AMD EPYC).", "Together these used 84 vCPU-minutes."]}}